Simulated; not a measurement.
{"formula": "Al2W3O12", "space_group": "Pbcn", "property": "the thermal expansion, the Grüneisen parameter, and the volume and bulk modulus when warm", "method": {"name": "quasi-harmonic phonons, starting from the crystal as relaxed in r²SCAN", "program": "The DFT code; the learned potential PET-OMAD; the learned potential PET-MAD; the learned potential PET-OMat", "settings": {"functional": "PBEsol", "axes": false}, "run_in": "PBEsol", "by_quantity": ["bulk modulus: PBEsol, Reuss's bound at 300 K, on the crystal relaxed again in that", "Grüneisen parameter: PBEsol, quasi-harmonic to first order, at 300 K, on the crystal relaxed again in that", "heat capacity: PBEsol, quasi-harmonic to first order, at constant pressure, with the electrons' part, if any, at 300 K, on the crystal relaxed again in that", "linear thermal expansion: PBEsol, quasi-harmonic to first order, at 300 K, on the crystal relaxed again in that; a mean over directions", "mean linear thermal expansion: PBEsol, quasi-harmonic to first order, on the crystal relaxed again in that; a mean over directions"], "in_general": "Phonons at a few wavevectors are calculated with the crystal pulled and pushed, after relaxing it in the chosen functional. Grüneisen's relation gives the expansion, at the volume of 0 K. Further anharmonicity and magnetic disorder are left out. For 50 simple crystals at 300 K, PBEsol and r²SCAN were typically 5–10% off measurement, and one time in ten a quarter off (Adachi, 2009; Corruccini and Gniewek, 1961; others). The DFT code gives the forces and stresses. Our own scripts take the compliance and the phonons by finite differences, and sum over the modes. Learned potentials, on structures that they relaxed, usually guide the choice of wavevectors and swelling.", "caveats": ["Learned potentials only chose its wavevectors and screened its stability.", "This first-order formula was chosen here over the full quasi-harmonic one because it matched measured expansions better, and this crystal may have been among those compared."]}, "caution": "Some of these results are doubtful; see the notes after them.", "structure": {"cell": {"a": 12.607, "b": 9.075, "c": 9.159}, "sites": [["Al", "8d", 0.1195, 0.2503, 0.0346], ["W", "4c", 0, 0.524, 0.25], ["W", "8d", 0.1448, 0.103, 0.3805], ["O", "8d", 0.0209, 0.1815, 0.4263], ["O", "8d", 0.0642, 0.3651, 0.8817], ["O", "8d", 0.0961, 0.4099, 0.165], ["O", "8d", 0.1394, 0.0902, 0.9076], ["O", "8d", 0.1703, 0.1369, 0.193], ["O", "8d", 0.2444, 0.1818, 0.4922]], "relaxed_in": "r²SCAN", "starting_structure": "a calculated one from the Materials Project"}, "values": {"mean_linear_thermal_expansion_at_300_K_by_PBEsol_in_10⁻⁶/K": -0.7, "mean_linear_thermal_expansion_from_300_to_1000_K_by_PBEsol_in_10⁻⁶/K": 0.6, "mean_Grüneisen_parameter_at_300_K_by_PBEsol": -0.07, "thermal_pressure_coefficient_at_300_K_by_PBEsol_in_MPa/K": -0.13, "Reuss_bulk_modulus_at_300_K_by_PBEsol_in_GPa": "56.3 (and 54.6 at 0 K without vibrations)", "heat_capacity_at_constant_pressure_at_300_K_by_PBEsol_in_J/(K·mol_of_atoms)": 17.8, "volume_at_300_K_with_vibrations_by_PBEsol_in_Å³_per_atom": "15.64 (and 15.57 without them)", "mean_linear_thermal_expansion_at_300_K_in_the_full_quasi-harmonic_approximation_by_PBEsol_in_10⁻⁶/K": -0.8, "share_of_the_positive_part_of_the_expansion_at_300_K_that_modes_with_a_negative_Grüneisen_parameter_cancel_by_PBEsol_in_%": 121}, "notes_on_the_results": {"notes": ["Thermal expansion, quasi-harmonic to first order, in the DFT code with PBEsol, after relaxing the crystal again in that method, to 15.57 Å³ per atom. The phonons are frozen waves at one special wavevector, in a supercell of 136 atoms, with the crystal pulled and pushed by up to 0.8%. The wavevectors were chosen by the learned potentials PET-OMAD and PET-MAD, which give 0.1 and 0.4 × 10⁻⁶/K for the mean coefficient, on structures that the potentials relaxed and DFT didn't. Modes with a negative Grüneisen parameter, which the crystal has, can vary much over the zone, and no finer set could be had, so how much is missed by taking so few isn't known.", "At 300 K the mean linear coefficient is −0.7 × 10⁻⁶/K. The mean coefficient is −2.9 at 100 K, −1.8 at 200 K, −0.1 at 400 K, 0.4 at 500 K, 0.9 at 700 K, 1.2 at 1000 K and 1.3 at 1300 K, and averages 0.6 from 300 to 1000 K. The modes and the stiffness are kept as at 0 K, so a real crystal's coefficient usually rises further when hot.", "At 300 K the coefficient is the mean Grüneisen parameter, −0.07, times the heat capacity, 1.89 J/(K cm³), over three times the bulk modulus, 56.9 GPa by Reuss's bound, all at the volume that zero-point motion gives at 0 K. The first two multiply to the thermal pressure coefficient, by which the pressure rises at fixed volume: −0.13 MPa/K. The full quasi-harmonic approximation, which lets the crystal soften as it swells and here, as a simplification, takes each frequency as a straight line in the strain, gives −0.8 × 10⁻⁶/K, and in insulators tends to overshoot.", "The lowest third of the modes, at 134 cm⁻¹ on average and with 55% of their kinetic energy on O, have a Grüneisen parameter of −0.68, and add −3.4 × 10⁻⁶/K to the mean coefficient. For the middle third (328 cm⁻¹, 82% on O) those are 0.18 and 0.8, and for the highest (790 cm⁻¹, 75% on O) 0.98 and 1.9. Each parameter may be off by 0.4 or more.", "Modes with a negative Grüneisen parameter, which stiffen as the crystal swells, take 4.3 × 10⁻⁶/K from the mean coefficient, which is more than the rest adds. They lie at 90 cm⁻¹ on average, with 50% of their kinetic energy on O.", "Zero-point motion changes the static crystal's volume by +0.62%, and warming to 300 K by a further −0.17%, which makes 15.64 Å³ per atom. That takes the bulk modulus from the static crystal's 54.6 GPa to 56.3. The heat capacity at 300 K is 17.8 J/(K·mol of atoms) at constant volume, and 17.8 at constant pressure.", "The calculated modes' frequencies follow, in cm⁻¹ at the volume of 0 K, with each one's Grüneisen parameter under an even pressure in brackets. At q = (0, 0, 1/2): 2 × 34 (−4.58), 2 × 51 (−0.40), 2 × 55 (−5.30), 2 × 61 (−1.55), 2 × 63 (−1.24), 2 × 71 (−2.79), 2 × 80 (−1.35), 2 × 80 (−1.71), 2 × 84 (−2.66), 2 × 89 (−0.89), 2 × 94 (0.09), 2 × 98 (−0.87), 2 × 103 (−0.61), 2 × 105 (−0.18), 2 × 110 (0.28), 2 × 112 (0.42), 2 × 129 (0.34), 2 × 130 (1.04), 2 × 135 (−0.17), 2 × 143 (0.20), 2 × 145 (1.12), 2 × 146 (−0.50), 2 × 154 (0.32), 2 × 161 (0.31), 2 × 173 (−0.57), 2 × 183 (0.07), 2 × 189 (−0.78), 2 × 198 (0.05), 2 × 210 (0.09), 2 × 212 (0.11), 2 × 219 (−0.03), 2 × 229 (0.10), 2 × 247 (−0.76), 2 × 248 (−0.04), 2 × 253 (−0.54), 2 × 266 (−0.23), 2 × 266 (−0.15), 2 × 268 (0.07), 2 × 276 (−0.03), 2 × 277 (0.22), 2 × 280 (−0.37), 2 × 281 (−0.34), 2 × 292 (0.09), 2 × 294 (−0.26), 2 × 295 (−0.02), 2 × 307 (−0.05), 2 × 309 (0.10), 2 × 311 (−0.07), 2 × 318 (0.02), 2 × 328 (−0.09), 2 × 329 (0.08), 2 × 333 (0.10), 2 × 335 (0.58), 2 × 339 (0.39), 2 × 347 (0.04), 2 × 348 (0.40), 2 × 353 (0.14), 2 × 359 (0.59), 2 × 361 (0.51), 2 × 364 (0.49), 2 × 364 (0.51), 2 × 369 (0.58), 2 × 373 (0.27), 2 × 375 (0.18), 2 × 381 (0.16), 2 × 384 (0.39), 2 × 416 (1.56), 2 × 417 (1.53), 2 × 428 (1.66), 2 × 431 (1.64), 2 × 435 (1.53), 2 × 437 (1.47), 2 × 443 (1.48), 2 × 447 (1.65), 2 × 464 (1.27), 2 × 475 (1.08), 2 × 477 (0.94), 2 × 499 (0.94), 2 × 831 (0.56), 2 × 838 (0.56), 2 × 843 (0.57), 2 × 851 (0.52), 2 × 858 (0.50), 2 × 858 (0.52), 2 × 875 (0.55), 2 × 879 (0.47), 2 × 886 (0.49), 2 × 888 (0.47), 2 × 892 (0.54), 2 × 898 (0.52), 2 × 904 (0.62), 2 × 905 (0.65), 2 × 984 (0.33), 2 × 992 (0.32), 2 × 1000 (0.53), 2 × 1006 (0.41), 2 × 1014 (0.51), 2 × 1019 (0.41), 2 × 1023 (0.43), 2 × 1028 (0.52), 2 × 1031 (0.45), 2 × 1036 (0.48). Here q is in the reciprocal axes of the conventional cell.", "In DFT the crystal is stable at the wavevectors that were calculated, near the volume that zero-point motion gives it, and hasn't been tested elsewhere. It is stable throughout the zone in the learned potentials PET-OMAD, PET-MAD and PET-OMat, on structures that the potentials relaxed and DFT didn't. Left out are defects, melting and other changes of phase, and any anharmonicity beyond the modes' shift with strain."], "on_the_method": {"caveats": ["Each parameter may be off by 0.4 or more."]}}, "run_times": {"this_calculation": ["PBEsol single point (68 atoms, 8 k-points): 18 s on 4 vCPUs (AMD EPYC).", "PBEsol single point, 113 runs: from 10 s (68 atoms, 24 k-points) to 41 s (136 atoms, 4 k-points) on 16 vCPUs, summing to 35 min.", "PBEsol relaxation (68 atoms, 8 k-points, 5 steps): 19 s on 16 vCPUs (AMD EPYC).", "The learned potential PET-OMAD, relaxation, and quasi-harmonic phonons in supercells (68-atom unit cell): 11 min on 16 vCPUs (AMD EPYC).", "The learned potential PET-MAD, relaxation, and quasi-harmonic phonons in supercells (68-atom unit cell): 15 min on 16 vCPUs (AMD EPYC).", "The learned potential PET-OMat, relaxation, and quasi-harmonic phonons in supercells (68-atom unit cell): 9.8 min on 16 vCPUs (AMD EPYC).", "Together these used 19 vCPU-hours."]}}